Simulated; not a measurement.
{"formula": "Ti3V2O9", "space_group": "C2/c", "property": "surface energy and band edges", "of": {"face": "(0 0 1)", "terminations": ["O, with O at 0.48 Å and O at 1.33 Å beneath it as cut", "O, with O at 1.33 Å beneath it as cut"]}, "method": {"name": "r²SCAN+U (U = 1.4 eV on Ti and 1 eV on V) on a slab", "program": "dft"}, "notes": ["The cut isn't flat, but goes round some atoms.", "The cut breaks 11.7 Ti–O (1.96 to 2.06 Å) and 7.0 V–O (2.00 to 2.14 Å) bonds per nm², for the two new faces together.", "The slab's two sides differ, so its energy and stress are their means, and any pair of numbers is in the order of the terminations.", "With a U, the d or f electrons at a face may have several states, and no other was sought.", "The slab is bare and stoichiometric. A learned potential (PET-OMat) chose its cut.", "The remaining notes are on the crystal's structure and ground state.", "In our tests on oxides, the gap in r²SCAN with a U missed measured ones by 0.5 eV on average, and was about as often too wide as too narrow.", "r²SCAN+U can choose the wrong magnetic order, or give one to a crystal that really has none."], "caution": "Some of these results are doubtful; see the notes after them.", "structure": {"cell": {"a": 16.96, "b": 5.032, "c": 7.075, "beta": 105.66}, "sites": [["Ti", "4a", 0, 0, 0], ["Ti", "8f", 0.2156, 0.0027, 0.076], ["V", "8f", 0.0749, 0.5004, 0.3953], ["O", "4e", 0, 0.8206, 0.25], ["O", "8f", 0.0442, 0.3402, 0.1261], ["O", "8f", 0.1082, 0.1436, 0.521], ["O", "8f", 0.1767, 0.33, 0.9332], ["O", "8f", 0.2263, 0.1734, 0.3209]], "relaxed_in": "r²SCAN+U (U = 1.4 eV on Ti and 1 eV on V)", "starting_structure": "a calculated one from the Open Quantum Materials Database", "slab": {"atoms": 84, "thickness_A": 20.4, "surface_cell": {"a": 5.03, "b": 8.85, "gamma": 73.5}}}, "values": {"mean_surface_energy_J_per_m2": null, "ionisation_energy_eV": null, "electron_affinity_eV": null}, "ground_state": {"method": "r²SCAN+U", "program": "dft", "energy_above_hull_meV_per_atom": 14, "magnetic_order": "antiferromagnetic"}, "notes_on_the_results": {"notes": ["As cut, the slab has an electric field inside, from a polar cut or from charge that passes between its sides, and it wasn't relaxed. Another termination of this face needn't have one. Such a field tilts a slab's levels, and makes its energy depend on its thickness. So its figures are unreliable, and none is given as a value."], "on_the_method": {"known_error": "None applies, since it gives no value."}}, "run_times": {"this_property": ["The learned potential PET-OMat, first guess at the structure, which DFT may not use (28 atoms): 11 s on 4 vCPUs (AMD EPYC).", "The learned potential PET-OMat, screening and relaxations of candidate slabs, 5 runs: from 1.8 min (at most 96 atoms, 1 face) to 12 min (at most 200 atoms, 7 faces) on 16 vCPUs (AMD EPYC), summing to 28 min.", "r²SCAN+U relaxation in a fixed cell, 10 runs (spin-polarised): from 53 s (28 atoms, 36 k-points, 6 steps) to 11 min (196 atoms, 2 k-points, cell with vacuum, 9 steps) on 16 vCPUs, summing to 38 min.", "r²SCAN+U relaxation in a fixed cell (308 atoms, 2 k-points, spin-polarised, cell with vacuum, 9 steps): 12 min on 32 vCPUs (AMD EPYC).", "r²SCAN+U single point, 22 runs (spin-polarised): from 19 s (28 atoms, 36 k-points) to 34 min (84 atoms, 77 k-points, cell with vacuum) on 16 vCPUs (AMD EPYC), summing to 2.0 h.", "r²SCAN+U single point (308 atoms, 6 k-points, spin-polarised, cell with vacuum): 10 min on 32 vCPUs (AMD EPYC).", "r²SCAN+U single point with band energies, 3 runs (spin-polarised): from 13 s (28 atoms, 36 k-points, bands at 1 k-point) to 4.3 min (84 atoms, 24 k-points, bands at 29 k-points, cell with vacuum) on 16 vCPUs (AMD EPYC), summing to 8.3 min.", "r²SCAN+U single point with band energies (308 atoms, 6 k-points, bands at 11 k-points, spin-polarised, cell with vacuum): 25 min on 32 vCPUs (AMD EPYC).", "HSE06 single point with band energies (28 atoms, 36 k-points, bands at 3 k-points, spin-polarised): 2.8 min on 16 vCPUs (AMD EPYC).", "HSE06 single point, unfinished (56 atoms, 12 k-points, spin-polarised, cell with vacuum): 20 h on 16 vCPUs (AMD EPYC).", "HSE06 single point (56 atoms, 8 k-points, spin-polarised, cell with vacuum): 1.9 h on 16 vCPUs (AMD EPYC).", "HSE06 single point, out of memory (196 atoms, 2 k-points, spin-polarised, cell with vacuum): 27 s on 16 vCPUs (AMD EPYC).", "Together these used 429 vCPU-hours.", "These runs were for 6 cuts of its faces together."]}}